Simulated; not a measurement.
{"fragment": "MoCl4", "formula": "MoCl4", "covered_by": "I*, 8 in the cell, or 5.9 a nm²", "face": "Mo₃Si(110)", "about": "Part of a network of reactions for the thermal atomic layer deposition of Mo3Si on itself. The slab was cut from the crystal at rev-vdW-DF2's lattice (a = 4.891 Å), and is 6.7 Å thick, with its lowest 44% of atoms held and Si outermost. In rev-vdW-DF2 it had the lowest surface energy of 15 endings of 5 low-index faces that aren't polar, each in its smallest cell, at chemical potentials midway between those of the film's equilibria with its two neighbouring solids. In rev-vdW-DF2's tests of this slab with Cl, CO and an adatom, a finer k-mesh than the energies' moved an energy of adsorption by up to 0.008 eV (0.5%), a wider cell (where the site was the same) by 0.005 eV (0.3%), and more held layers by 0.05 eV (3.1%), where the percentages are of those energies' mean size.", "method": "Plane-wave PAW DFT in our DFT code. rev-vdW-DF2 made the structures and vibrations, from starts that learned potentials proposed, and r²SCAN+rVV10, optB88-vdW and RPBE are single points on those structures. optB88-vdW is close kin to rev-vdW-DF2, so their agreement shows little. RPBE has no dispersion, so it binds large fragments too weakly, to the slab and to each other. A star marks what is adsorbed. Energies are electronic, with no zero-point energy unless they say so. PET-MAD ran with D3 dispersion. The slab is Mo48Si24, with its lowest 32 atoms held, in a cell of 1.35 nm² by 27.5 Å, with a dipole correction. Its k-mesh is 2×2 shifted for structures and 3×3 shifted for energies, which are extrapolated from a Gaussian smearing of 0.2 eV. Each energy had a search for lower electronic states. rev-vdW-DF2's also tested for a magnet, and the other methods have spin only where it found one. In a bond or a structure the slab's atoms are marked (s) and the layer's (l), and z is from the slab's highest atom under the layer alone. Atoms count as bonded within 1.22 times the sum of their covalent radii plus 0.1 Å, and hollows of different stacking aren't told apart. Wavenumbers are with the slab held still, so by the reduced mass the stretch of a bond to one of its atoms is too low, by up to about half where that atom is much the lighter. The layer is held still too, so the stretch of a heavy atom's bond to one of its light atoms can be several times too low. The layer's copies are spectators, and whatever the equation names is added to them. Every structure has that same count, which stay whole on the slab but are arranged anew, and its energy is taken against the layer alone, as its own search arranged it, which needn't be the lowest way. What is added can squeeze the spectators into the rest of a small cell, which can cost more than on a wide face at this coverage. Only a metal atom that is added, bare or in a complex, may bond to spectators, and not if one of its ligands is their like. Any other bond to one counts as another species, and so as another step. Whether such a layer would form, or last at a process's temperature, isn't tested here.", "the_layer_alone_in_rev-vdW-DF2": {"copies_by_their_bonds": {"I to 1 Mo and 1 Si": 8}}, "known_errors": ["Against 9 binding energies of H, O and small molecules on Ru, Rh and Ir, derived from measurements, the mean absolute error was 0.33 eV (29% of the mean size) in rev-vdW-DF2, 0.49 (43%) in r²SCAN+rVV10, 0.33 (29%) in optB88-vdW and 0.29 (25%) in RPBE. In rev-vdW-DF2, all of them were too strong. RPBE's error is mostly that of NH₃ and two alkanes, which it binds too weakly or not at all. In rev-vdW-DF2, 7 differences between them of over 0.2 eV (0.61 on average) were 25% off, and 100% had the right sign. So rev-vdW-DF2 missed our pass mark (0.2 eV and 25%, with differences under 50% off and 85% right in sign). Trends between faces are barely tested. No measured case had a halogen, a precursor or a large ligand, or was on Mo or a compound.", "In all 26 whole reactions that were checked against tabulated enthalpies (of metal halides, carbonyls and RuO₄), all four methods put the way from the gaseous precursor to the film too far uphill, by a mean 1.6 to 1.9 eV a molecule (47% to 57% of the mean size). Their spread doesn't show this error, and how it's shared among the steps is unknown.", "That check is of clean faces. Among spectators only two values were checked, water's binding among O on Ru and CO's barrier to burning among O on Rh (with 0.44 of a layer, against the measured 0.5), and the mean absolute error was 0.18 eV (20% of the mean size) in rev-vdW-DF2, 0.33 (37%) in r²SCAN+rVV10, 0.18 (21%) in optB88-vdW and 0.27 (30%) in RPBE. These are too few for a pass.", "A lower arrangement may exist. A fragment that is no step's reactant has seldom had such a start.", "Of 161 random states and tops on covered faces, a search twice as long from another seed found one lower by over 0.1 eV for 29 (18%), by 1.12 eV at most, and only a higher one for 25. It found one for 1 of the 2 that had none.", "In 14 random cases with no spin in the narrower cells, VASP's r²SCAN+rVV10 gave the saddles' heights over their two ends within 0.008 eV of this program's on average (1.0% of their mean size), and 0.04 eV at worst."], "search": "The learned potential PET-MAD relaxed 56 starts, and then 32 changes to the lowest. The starts brought the free molecule down onto the layer or into a hole in it, or took its poses from the clean face, so a lower form may lie behind a barrier. Some were set aside, as two spectators came within bonding distance (18 starts). Another learned potential relaxed the lowest again. DFT relaxed 5 of the proposed structures.", "reaction": "MoCl4(g) → MoCl4*", "its_energy_eV": {"covered": {"rev-vdW-DF2": -0.37, "r²SCAN+rVV10": -0.44, "optB88-vdW": -0.51, "RPBE": 0.41, "range": "0.92 eV, 213% of their mean size (0.14 eV without RPBE)", "signs": "differ, but only by RPBE's"}, "clean": {"rev-vdW-DF2": -3.28, "r²SCAN+rVV10": -2.98, "optB88-vdW": -3.21, "RPBE": -1.45}}, "rise_from_the_clean_face_eV": {"rev-vdW-DF2": 2.9, "r²SCAN+rVV10": 2.54, "optB88-vdW": 2.7, "RPBE": 1.85, "range": "1.05 eV, 42% of their mean size (0.36 eV without RPBE)", "signs": "agree"}, "entrance": {"about": "A rough estimate of what it costs to get through the layer. PET-MAD pressed the molecule through the layer onto the slab and lifted it off in several ways, and DFT relaxed only the highest point of the lowest one or two, with the height of its centre held and springs that keep its bonds from stretching far, which can raise it. A point whose layer then moved by over 0.8 Å is passed over, so the easiest way in may be lower. It lay 4.0 Å from the slab. That is no saddle, it includes any rearranging of the layer, and the factor has no entropy.", "above_the_free_molecule_eV": {"rev-vdW-DF2": 0.48, "r²SCAN+rVV10": 0.52, "optB88-vdW": 0.38, "RPBE": 1.24, "range": "0.86 eV, 131% of their mean size (0.14 eV without RPBE)", "signs": "agree"}, "°C": [200, 300, 400], "log10_Boltzmann_factor": {"rev-vdW-DF2": [-5.2, -4.3, -3.6], "r²SCAN+rVV10": [-5.5, -4.6, -3.9], "optB88-vdW": [-4.0, -3.3, -2.8], "RPBE": [-13.2, -10.9, -9.3], "range": [9.2, 7.6, 6.5], "range_without_RPBE": [1.5, 1.3, 1.1]}}, "in_rev-vdW-DF2": {"bonded": "it lies clear of the slab; Mo to a spectator's I", "bonded_on_the_clean_face": "Mo to 3 Mo and 1 Si; Cl to 1 Si (×2); Cl to 1 Mo (×2)", "bonds_to_the_slab_Å": "none, and the nearest contact is 4.91 Å", "own_bonds_Å": {"Mo1–Cl2": 2.26, "Mo1–Cl3": 2.26, "Mo1–Cl4": 2.27, "Mo1–Cl5": 2.25}, "bader_charge_e": -0.13, "bader_charges_e": {"Mo1": 1.68, "Cl2": -0.46, "Cl3": -0.46, "Cl4": -0.43, "Cl5": -0.46}, "work_function_eV": {"the_layer_alone": 4.83, "with_it": 5.48}, "moment_of_the_cell_μB": 1.99, "wavenumbers_cm-1": "11 18 32 35 50 62 97 101 117 121 122 353 382 407 409", "to_the_nearest_spectators_Å": ["Mo1–I(l) 3.17", "Cl5–I(l) 3.62", "Cl5–I(l) 3.76"], "structure_Å": "Mo1 0.00 0.00 5.26; Cl2 -2.23 0.31 5.06; Cl3 0.89 -2.07 5.05; Cl4 0.10 0.13 7.52; Cl5 1.35 1.74 4.78; I(l) -0.42 -0.50 2.16; I(l) 3.64 0.85 2.13; I(l) -0.42 3.72 2.13"}, "notes": ["MoCl4* is bound differently on the clean face (Mo to 3 Mo and 1 Si; Cl to 1 Si (×2); Cl to 1 Mo (×2)), so the two faces' values are of unlike states."], "doubts": ["Some of these results are doubtful; see the notes after them."], "notes_on_the_results": {"doubts": ["On PET-MAD 41 of 112 starts of MoCl4* on the clean face broke up, so it may split as it lands. Its state is only the lowest that stayed whole."]}, "run_times": ["a search for a fragment's layers with the learned potential PET-MAD (84 atoms): 1,198 s on 16 vCPUs (AMD EPYC).", "anneals by molecular dynamics, and relaxations with a learned potential, and not DFT (80 atoms): 90 s on one shared H100.", "relaxations with a learned potential, and not DFT, 2 runs (80 to 85 atoms): 1 s each on one shared H100.", "rev-vdW-DF2 relaxation of a slab in our DFT code, 8 runs (80 to 85 atoms): 91 to 684 s each on 16 vCPUs (AMD EPYC, Intel Xeon).", "rev-vdW-DF2 single point on a slab in our DFT code, with a search for lower electronic states, 5 runs (80 to 85 atoms): 63 to 799 s each on 16 vCPUs (AMD EPYC, Intel Xeon).", "a search for a fragment's poses with the learned potential PET-MAD (77 atoms): 916 s on 16 vCPUs (AMD EPYC).", "a search for a fragment's poses among spectators with the learned potential PET-MAD (85 atoms): 499 s on 16 vCPUs (AMD EPYC).", "r²SCAN+rVV10 single point on a slab in our DFT code, with a search for lower electronic states, 3 runs (80 to 85 atoms): 249 to 768 s each on 16 vCPUs (AMD EPYC, Intel Xeon).", "optB88-vdW single point on a slab in our DFT code, with a search for lower electronic states, 3 runs (80 to 85 atoms): 54 to 589 s each on 16 vCPUs (AMD EPYC, Intel Xeon).", "RPBE single point on a slab in our DFT code, with a search for lower electronic states, 3 runs (80 to 85 atoms): 48 to 945 s each on 16 vCPUs (AMD EPYC, Intel Xeon).", "rev-vdW-DF2 force constants of an adsorbate by finite differences in our DFT code (85 atoms): 1,426 s on 16 vCPUs (Intel Xeon).", "rev-vdW-DF2 relaxation with a molecule's height held in our DFT code, with the learned potential PET-MAD choosing the steps, 2 runs (85 atoms): 193 to 254 s each on 16 vCPUs (AMD EPYC)."]}